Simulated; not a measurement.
{"material": "amorphous SiO₂/largely crystalline HfO₂ with an oxide layer of 75% Ga and 25% Sm", "family": "dipole layers between amorphous silica and largely crystalline hafnia", "design": {"dopant": "Ga", "codopant": "Sm", "share": 25}, "added_cations_1e14_per_cm2": {"Ga": 5.44, "Sm": 1.81}, "method": "Learned potentials made this structure. NEP89 quenched the two films, and PET-MAD relaxed them, and then, with every mass set to 25 u, melted the middle of the stack at 5000 K, held it at 3200 K for 4.5 ps, cooled it to 1400 K in 9 ps and then to 100 K, and relaxed it. r²SCAN in our DFT code at 500 eV (PAW, Γ point, dipole correction) then relaxed it for up to 12 steps, towards 0.12 eV/Å. Atoms tagged 0 stayed where the potentials put them, and those tagged 2 moved as one body. The undoped stacks' and crystalline oxides' values were calculated beforehand in our DFT code, with the same PAW files. A threshold shift is the vacuum step of a blank, which is the same stack with a layer of HfO₂, less this stack's. The learned potential is poor for open 4f shells, so it melted Y in place of Sm, and only the DFT relaxation tells the two apart. There Sm is trivalent, with its 4f electrons held in the core, so their levels are left out of the gap.", "check_against_measurements": "This method missed its check: for six elements, differences between mean shifts were 0.32 V off, where 0.25 was allowed and predicting no change gives 0.44. That supports a large change's direction, and not its size. The other quantities are unchecked. No measured shift was compared for Ga. No measured shift was compared for Sm.", "limits": "There is no silicon channel, gate metal or fixed charge, and the layer was put at the interface by hand. The potentials have no explicit long-range electrostatics. PET-MAD's energies favour large dipoles more than r²SCAN's do, so it probably exaggerates differences between layers. The slab's free faces can set its gap. The melt's height is fixed by an assumed volume for each oxide, which the added thickness mostly repeats.", "note": "This is one small glass. Its step scatters from glass to glass by 0.6 to 1.2 V, depending on the layer, so only the mean of many is a prediction. A state's shares are as our DFT code divides it among the atoms, and another division would give other shares.", "caution": "Some of these results are doubtful; see the notes after them.", "zero_of_the_shifts": "The blank only adds HfO₂ to HfO₂, which should shift nothing, yet its vacuum step lies 0.26 ± 0.05 V from that of the stack with no layer, for an unknown cause. So the zero of these shifts is unsure by about that much, and those from the blank were mostly more negative than the measured ones. This layer's mean shift is negative from the blank and positive from the stack with no layer, so the calculation doesn't show which way it moves a threshold.", "threshold_shift_of_all_cells_V": {"mean": -0.118, "standard_error": 0.086, "cells": 127, "mean_from_the_stack_with_no_layer": 0.145}, "r2SCAN": {"vacuum_step_hafnia_less_silica_eV": -1.793, "slab_gap_eV": 4.297, "highest_filled_state_shares": {"O": 0.93, "Si": 0.0, "Hf": 0.04, "Ga": 0.02, "Sm": 0.01}, "lowest_empty_state_shares": {"O": 0.41, "Si": 0.0, "Hf": 0.57, "Ga": 0.02, "Sm": 0.0}, "threshold_shift_V": -0.134, "largest_force_left_eV_per_angstrom": 0.071, "dopants": {"Ga": {"effective_coordination_number": 3.94, "oxygen_bond_angstrom": 1.855, "share_of_its_oxygens_on_Si": 0.41, "share_of_its_oxygens_on_Hf": 0.59}, "Sm": {"effective_coordination_number": 5.15, "oxygen_bond_angstrom": 2.338, "share_of_its_oxygens_on_Si": 0.42, "share_of_its_oxygens_on_Hf": 0.67}}, "Si_O_Si_bridges": 43, "oxygens_on_one_Si": 10, "O_O_bonds": 0}, "structure_from_the_learned_potentials": {"cell_angstrom": [10.5, 10.5, 29.0], "elements": "O O O O Si O O Si Si Si O O Si O O O O Si Si O O O O O Si Si O Si O O O O O Si Si Si O Si Si Si Si O O O O O O Si O O O O O O O O O O Si Si Si O O Si O O Si O O O Si O O O O O Hf O O Hf O O O O Hf O O O O O O O Hf O Hf O Hf O O Hf O O Hf Hf Hf Hf O Hf Hf O O Hf O O Hf O O O O O O Hf Hf O Hf O O O O O Hf Hf Hf O O Hf O Hf O O Hf O O O O O O O O O Ga O Ga Sm Ga Ga O O Ga Ga O O O Sm", "tags": "10110100000110001001000101100101011111111000110110010101111011101001000121111222212212211111221112221112111221121212212121112112121222221221122211111111111111111111", "positions_angstrom": [[3.594, 9.651, 11.69], [8.428, 9.501, 7.486], [10.028, 0.522, 16.396], [3.01, 7.039, 11.712], [6.46, 1.243, 6.009], [7.963, 7.781, 12.6], [7.334, 5.438, 5.726], [0.918, 10.482, 6.523], [5.293, 10.36, 8.254], [8.407, 6.592, 6.185], [3.147, 2.494, 6.092], [8.458, 6.758, 15.067], [6.874, 8.112, 11.409], [2.041, 4.934, 6.062], [6.105, 4.55, 7.976], [6.341, 0.931, 7.602], [5.119, 10.387, 9.802], [0.314, 2.493, 8.336], [7.405, 8.448, 8.181], [1.376, 8.34, 10.008], [0.814, 1.424, 7.246], [8.409, 8.034, 5.354], [5.873, 8.886, 7.793], [4.47, 5.414, 9.952], [0.693, 5.272, 6.93], [5.003, 10.325, 11.385], [5.195, 1.325, 11.905], [3.574, 0.929, 6.138], [9.287, 2.164, 8.729], [5.49, 2.977, 9.964], [3.861, 0.274, 7.613], [3.097, 3.989, 15.216], [2.281, 0.068, 5.625], [0.212, 9.2, 9.173], [2.869, 8.485, 12.512], [7.988, 8.089, 14.22], [4.253, 4.876, 12.456], [0.598, 6.915, 9.514], [9.047, 1.326, 10.103], [9.285, 0.338, 14.979], [1.288, 0.422, 13.321], [7.872, 6.982, 7.677], [10.147, 10.115, 5.575], [5.003, 0.852, 5.339], [6.229, 9.482, 11.98], [9.803, 7.84, 9.073], [0.218, 3.897, 7.595], [6.33, 2.235, 11.152], [1.64, 1.191, 11.956], [9.927, 5.966, 6.159], [1.153, 6.205, 8.158], [5.689, 7.008, 11.568], [7.592, 0.254, 5.349], [2.834, 9.244, 17.913], [3.555, 4.084, 8.103], [7.474, 1.263, 10.441], [1.518, 9.278, 13.105], [7.034, 3.087, 12.3], [0.881, 2.464, 11.273], [6.264, 4.364, 6.344], [4.374, 6.069, 11.415], [9.895, 10.413, 9.88], [0.32, 5.879, 10.675], [4.898, 4.13, 9.016], [9.782, 2.134, 11.302], [6.743, 2.852, 5.894], [3.355, 4.049, 6.477], [1.251, 2.526, 9.674], [0.94, 9.397, 7.727], [4.732, 4.597, 5.789], [8.635, 9.6, 5.876], [7.342, 8.342, 9.864], [4.571, 9.495, 21.845], [8.996, 9.266, 14.636], [5.714, 6.132, 17.856], [6.362, 1.015, 18.663], [9.758, 4.433, 18.218], [7.34, 0.748, 23.605], [2.042, 9.493, 21.639], [0.8, 2.495, 23.227], [7.339, 7.751, 23.617], [7.797, 1.07, 14.896], [7.339, 4.244, 23.611], [4.896, 4.249, 23.654], [3.534, 2.081, 15.62], [4.896, 7.743, 23.656], [4.575, 2.497, 21.84], [8.348, 7.759, 19.845], [6.541, 8.573, 14.85], [8.51, 4.402, 19.987], [3.328, 4.191, 19.996], [3.19, 5.896, 18.073], [6.045, 2.496, 23.234], [9.818, 9.494, 21.848], [4.595, 4.352, 18.129], [2.901, 7.738, 19.968], [7.373, 2.481, 19.501], [4.898, 0.747, 23.656], [7.291, 6.004, 21.656], [6.043, 9.495, 23.237], [8.253, 5.957, 17.799], [4.024, 7.737, 16.313], [7.108, 5.223, 16.092], [0.794, 5.996, 23.23], [2.269, 2.416, 19.42], [1.903, 9.72, 19.538], [0.876, 1.06, 18.941], [3.457, 7.745, 22.125], [6.039, 5.996, 23.237], [0.152, 6.36, 18.881], [8.898, 2.529, 18.15], [8.704, 7.747, 22.138], [7.906, 3.966, 14.919], [7.289, 9.497, 21.652], [7.016, 6.061, 19.538], [4.574, 5.997, 21.837], [10.152, 4.249, 23.658], [8.515, 0.674, 20.004], [2.093, 7.748, 23.603], [5.738, 9.122, 17.954], [9.82, 5.999, 21.844], [1.925, 5.809, 19.566], [7.033, 9.45, 19.479], [3.236, 0.732, 20.041], [3.46, 4.246, 22.122], [5.61, 5.788, 14.795], [4.336, 0.283, 16.013], [2.046, 2.498, 21.639], [5.785, 7.683, 19.92], [2.093, 4.242, 23.596], [4.337, 7.736, 18.319], [3.462, 0.746, 22.122], [8.708, 4.247, 22.137], [10.153, 0.747, 23.656], [9.822, 2.499, 21.844], [0.798, 9.493, 23.229], [0.096, 9.204, 18.953], [8.71, 0.746, 22.134], [2.093, 0.743, 23.593], [5.977, 3.73, 16.852], [9.614, 7.867, 17.961], [2.043, 6.002, 21.643], [10.151, 7.744, 23.661], [7.295, 2.501, 21.65], [6.011, 4.123, 19.552], [5.201, 2.637, 14.478], [10.266, 4.865, 16.397], [3.342, 2.659, 17.675], [1.285, 3.72, 12.167], [10.271, 0.769, 13.759], [4.482, 4.399, 14.151], [0.929, 3.96, 19.21], [10.38, 6.311, 15.314], [6.354, 0.095, 16.545], [9.642, 0.632, 18.255], [7.064, 2.624, 14.071], [3.631, 8.251, 13.921], [8.284, 9.568, 17.826], [0.883, 5.44, 12.305], [5.037, 7.531, 14.853], [2.217, 0.826, 14.612], [0.371, 7.804, 16.364], [0.742, 6.414, 13.743], [2.474, 9.155, 15.787]]}, "structure_after_r2SCAN": {"cell_angstrom": [10.5, 10.5, 29.0], "elements": "O O O O Si O O Si Si Si O O Si O O O O Si Si O O O O O Si Si O Si O O O O O Si Si Si O Si Si Si Si O O O O O O Si O O O O O O O O O O Si Si Si O O Si O O Si O O O Si O O O O O Hf O O Hf O O O O Hf O O O O O O O Hf O Hf O Hf O O Hf O O Hf Hf Hf Hf O Hf Hf O O Hf O O Hf O O O O O O Hf Hf O Hf O O O O O Hf Hf Hf O O Hf O Hf O O Hf O O O O O O O O O Ga O Ga Sm Ga Ga O O Ga Ga O O O Sm", "tags": "10110100000110001001000101100101011111111000110110010101111011101001000121111222212212211111221112221112111221121212212121112112121222221221122211111111111111111111", "positions_angstrom": [[3.732, 9.528, 11.646], [8.428, 9.501, 7.486], [10.277, 0.224, 16.254], [3.07, 6.912, 11.641], [6.46, 1.243, 6.009], [8.111, 7.636, 12.503], [7.334, 5.438, 5.726], [0.918, 10.482, 6.523], [5.293, 10.36, 8.254], [8.407, 6.592, 6.185], [3.147, 2.494, 6.092], [8.706, 6.5, 14.94], [6.963, 8.034, 11.4], [2.041, 4.934, 6.062], [6.105, 4.55, 7.976], [6.341, 0.931, 7.602], [5.193, 10.38, 9.803], [0.314, 2.493, 8.336], [7.405, 8.448, 8.181], [1.422, 8.324, 9.995], [0.814, 1.424, 7.246], [8.409, 8.034, 5.354], [5.873, 8.886, 7.793], [4.535, 5.41, 9.946], [0.693, 5.272, 6.93], [5.121, 10.259, 11.381], [5.267, 1.263, 11.9], [3.574, 0.929, 6.138], [9.287, 2.164, 8.729], [5.476, 2.953, 9.957], [3.861, 0.274, 7.613], [3.42, 3.785, 15.258], [2.281, 0.068, 5.625], [0.237, 9.168, 9.175], [3.023, 8.349, 12.451], [8.202, 7.842, 14.133], [4.302, 4.804, 12.47], [0.642, 6.896, 9.531], [9.085, 1.301, 10.094], [9.5, 0.097, 14.849], [1.456, 0.269, 13.191], [7.872, 6.982, 7.677], [10.147, 10.115, 5.575], [5.003, 0.852, 5.339], [6.351, 9.42, 11.985], [9.827, 7.804, 9.115], [0.218, 3.897, 7.595], [6.356, 2.206, 11.112], [1.748, 1.05, 11.82], [9.927, 5.966, 6.159], [1.153, 6.205, 8.158], [5.766, 6.941, 11.628], [7.592, 0.254, 5.349], [3.16, 8.9, 17.82], [3.555, 4.084, 8.103], [7.511, 1.237, 10.428], [1.684, 9.118, 13.046], [7.07, 3.068, 12.252], [0.97, 2.368, 11.237], [6.264, 4.364, 6.344], [4.469, 5.99, 11.427], [9.911, 10.382, 9.864], [0.45, 5.836, 10.689], [4.898, 4.13, 9.016], [9.862, 2.07, 11.298], [6.743, 2.852, 5.894], [3.355, 4.049, 6.477], [1.288, 2.5, 9.638], [0.94, 9.397, 7.727], [4.732, 4.597, 5.789], [8.635, 9.6, 5.876], [7.354, 8.3, 9.851], [4.86, 9.104, 21.719], [9.211, 9.025, 14.527], [5.988, 5.761, 17.72], [6.602, 0.62, 18.648], [10.04, 4.07, 18.079], [7.629, 0.358, 23.479], [2.331, 9.102, 21.513], [1.089, 2.104, 23.101], [7.629, 7.36, 23.491], [8.028, 0.841, 14.744], [7.628, 3.853, 23.485], [5.186, 3.858, 23.528], [3.734, 1.827, 15.491], [5.185, 7.352, 23.53], [4.864, 2.106, 21.714], [8.627, 7.376, 19.739], [6.756, 8.292, 14.776], [8.797, 4.016, 19.855], [3.613, 3.803, 19.865], [3.472, 5.522, 17.952], [6.334, 2.105, 23.108], [10.107, 9.104, 21.722], [4.872, 3.981, 17.995], [3.197, 7.348, 19.843], [7.653, 2.124, 19.388], [5.187, 0.357, 23.53], [7.58, 5.613, 21.53], [6.332, 9.104, 23.111], [8.524, 5.603, 17.694], [4.226, 7.378, 16.174], [7.376, 4.932, 15.985], [1.084, 5.605, 23.104], [2.545, 2.029, 19.289], [2.206, 9.328, 19.432], [1.166, 0.664, 18.778], [3.746, 7.355, 21.999], [6.328, 5.606, 23.111], [0.433, 5.961, 18.774], [9.157, 2.16, 18.01], [8.993, 7.356, 22.012], [8.19, 3.695, 14.813], [7.578, 9.106, 21.526], [7.279, 5.69, 19.423], [4.863, 5.607, 21.711], [10.441, 3.858, 23.532], [8.822, 0.323, 19.887], [2.382, 7.358, 23.477], [6.069, 8.713, 17.79], [10.109, 5.608, 21.718], [2.212, 5.42, 19.439], [7.305, 9.094, 19.351], [3.515, 0.36, 19.924], [3.749, 3.856, 21.996], [5.89, 5.52, 14.69], [4.491, 0.016, 15.886], [2.336, 2.107, 21.513], [6.06, 7.309, 19.796], [2.382, 3.852, 23.47], [4.614, 7.37, 18.166], [3.751, 0.355, 21.996], [8.997, 3.857, 22.011], [10.442, 0.356, 23.53], [10.111, 2.108, 21.718], [1.087, 9.102, 23.103], [0.41, 8.785, 18.9], [8.999, 0.356, 22.008], [2.382, 0.353, 23.467], [6.317, 3.368, 16.771], [9.881, 7.496, 17.912], [2.333, 5.611, 21.517], [10.44, 7.353, 23.535], [7.584, 2.111, 21.524], [6.285, 3.758, 19.441], [5.431, 2.384, 14.396], [10.526, 4.55, 16.265], [3.622, 2.299, 17.564], [1.44, 3.596, 12.137], [10.437, 0.571, 13.622], [4.73, 4.158, 14.081], [1.215, 3.572, 19.047], [10.624, 6.021, 15.215], [6.568, -0.151, 16.407], [9.912, 0.284, 18.126], [7.288, 2.408, 13.956], [3.859, 8.062, 13.805], [8.61, 9.239, 17.751], [1.211, 5.358, 12.223], [5.247, 7.252, 14.716], [2.395, 0.69, 14.453], [0.597, 7.49, 16.295], [1.09, 6.248, 13.728], [2.593, 8.853, 15.671]]}, "notes_on_the_results": {"known_limit": "Where our DFT code holds a lanthanide's 4f shell in the core, it uses pslibrary's PAW files with an added f projector. That projector was set by agreement with VASP, so a repeat in VASP isn't wholly independent. "}, "run_times": ["melt and quench of 2 cells with the learned potential PET-MAD, 64 runs (164 atoms): 2,119 to 5,181 s each on 4 vCPUs (AMD EPYC, Intel Xeon).", "r²SCAN relaxation in our DFT code, 128 runs (164 atoms): 123 to 855 s each on 16 vCPUs (AMD EPYC, Intel Xeon).", "HSE06 single point in our DFT code, 4 runs (164 atoms): 440 to 937 s each on 16 vCPUs (AMD EPYC, Intel Xeon)."]}